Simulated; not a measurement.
{"formula": "TiMnNi2Pt2Al2", "space_group": "P-4m2", "property": "plasma frequency and Fermi velocity", "method": {"name": "r²SCAN", "program": "The DFT code and BoltzTraP2 26.3.1", "known_error": "In our tests on 28 metals, its plasma frequencies missed the measured ones by 13% in the median and were mostly too high, most of all in the magnets Fe and FeSn, at 1.7 and 2.6 times the measured."}, "notes": ["BoltzTraP2 interpolated the bands from 189 irreducible k-points. The sums over the Fermi surface are at 300 K, without spin–orbit coupling. The plasma frequency is Drude's, unscreened. All electrons are taken to have one mean free path λ, which isn't calculated. Correlations that make electrons heavier are left out.", "These are the figures of the magnetic order that is given, and can change much with that order.", "The remaining notes are on the crystal's structure and ground state.", "r²SCAN can give a metal moments that are too large, or that the real one lacks, and can choose the wrong order."], "caution": "The crystal's structure or ground state is in some doubt; see the notes after the results.", "values": {"plasma_frequency_eV": 4.49, "rms_fermi_velocity_1e5_m_per_s": 4.22, "resistivity_times_mean_free_path_1e-16_ohm_m2": 11.2, "lowest_plasma_frequency_eV": 2.85, "highest_plasma_frequency_eV": 5.12, "resistivity_times_mean_free_path_along_best_axis_1e-16_ohm_m2": 8.8, "resistivity_times_mean_free_path_along_worst_axis_1e-16_ohm_m2": 24.5, "spin_polarisation_of_current_percent": -3}, "structure": {"cell": {"a": 4.387, "c": 5.699}, "sites": [["Ti", "1a", 0, 0, 0], ["Mn", "1c", 0.5, 0.5, 0.5], ["Ni", "2g", 0, 0.5, 0.2544], ["Pt", "2g", 0, 0.5, 0.7578], ["Al", "1b", 0.5, 0.5, 0], ["Al", "1d", 0, 0, 0.5]], "relaxed_in": "r²SCAN", "starting_structure": "a calculated one from the Open Quantum Materials Database"}, "ground_state": {"method": "r²SCAN", "program": "dft", "energy_above_hull_meV_per_atom": 24, "magnetic_order": "ferromagnetic", "kind_of_order_is_decided_in_this_method": false}, "notes_on_the_results": {"notes": ["The plasma frequency is 5.12 eV in the ab plane and 2.85 along c, with a root mean square of 4.49.", "The resistivity times λ is 8.80 × 10⁻¹⁶ Ω m² in the ab plane and 24.5 along c, with a harmonic mean of 11.2.", "The mean plasma frequency is 3.13 eV for the majority spin and 3.22 eV for the minority spin, which add in squares. In these sums the two spins have 0.33 and 0.27 states per eV and atom, with root-mean-square velocities of 3.97 and 4.51 × 10⁵ m/s. With one relaxation time, the current's spin polarisation is 3%, in favour of the minority spin.", "The remaining notes are on the crystal's structure and ground state.", "The magnetic order is undecided, since the lowest states are too close to rank with confidence."]}, "run_times": {"this_property": ["r²SCAN single point with band energies, 3 runs (8 atoms, 1,024 k-points, spin-polarised): from 21 s (bands at 75 k-points) to 32 s (bands at 320 k-points) on 16 vCPUs, summing to 76 s.", "BoltzTraP2, band interpolation and Boltzmann transport, 2 runs (8 atoms, 8 bands): 7 s (189 irreducible k-points) and 8 s (75 irreducible k-points) on 4 vCPUs (AMD EPYC).", "Together these used 21 vCPU-minutes."]}}